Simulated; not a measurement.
{"formula": "ScHf4Zn5", "space_group": "P4/mmm", "property": "optical response and colour of a metal", "method": {"name": "r²SCAN", "program": "dft", "known_error": "In our tests on 21 metals, its reflectance near 633 nm missed the measured one by 4 percentage points in the median, but by 19 to 28 in copper, TiN and AuAl₂, and in an earlier test by 38 in VN."}, "notes": ["The spectrum is that of independent particles, without local fields or spin–orbit coupling. The free electrons' damping isn't calculated, but taken as 0.1 eV. The transitions between bands are smeared by 0.1 eV, and their lifetimes, which would smooth peaks and dips, are left out.", "A reflectance is a flat surface's at normal incidence, and the colour is that of its mirror reflection in daylight. They and ε are means over polarisations. The film is free-standing and has that mean ε, and the sunlight is AM1.5G. The sphere is far smaller than the wavelength, and a value for a range is a mean over photon energy.", "The lowest plasmon is taken as the first energy at which ε₁ rises through zero with an ε₂ under 2, or under 5 if that zero is sharp. The strongest peak of energy loss can lie far higher. Over 8 eV ε₁ often grazes zero, so the plasmon can be many eV wide, and another zero could have counted. Its energy hasn't been tested against measurement."], "structure": {"cell": {"a": 3.284, "c": 16.478}, "sites": [["Sc", "1a", 0, 0, 0], ["Hf", "2g", 0, 0, 0.2015], ["Hf", "2g", 0, 0, 0.4007], ["Zn", "1d", 0.5, 0.5, 0.5], ["Zn", "2h", 0.5, 0.5, 0.1015], ["Zn", "2h", 0.5, 0.5, 0.3013]], "relaxed_in": "r²SCAN", "starting_structure": "a calculated one from the Alexandria database"}, "values": {"unscreened_plasma_energy_of_free_electrons_eV": 2.77, "least_unscreened_plasma_energy_over_polarisations_eV": 2.25, "polarisation_of_plasmon_and_onset": "across c", "lowest_plasmon_eV": 14.86, "interband_onset_eV": null, "reflectance_percent": {"450 nm": 54, "550 nm": 56, "633 nm": 55, "650 nm": 55}, "permittivity_at_633_nm": {"ε1": 4.6, "ε2": 26}, "interband_ε2": {"0.5 eV": 26, "0.75 eV": 28, "1 eV": 26, "1.25 eV": 26, "1.5 eV": 27, "2 eV": 26, "3 eV": 14, "5 eV": 7.4}, "colour_CIELAB": {"L*": 80, "a*": -1, "b*": 2, "C*": 2}, "sunlight_absorbed_by_an_opaque_piece_percent": 45, "daylight_through_a_10_nm_film_percent": 19, "width_of_hyperbolic_range_eV": 0.0, "absorption_of_a_small_sphere_in_water_um2_per_um3": {"400 to 700 nm": 14, "700 to 1350 nm": 4.0}, "mean_interband_ε2_from_800_to_2500_nm": 26}, "ground_state": {"method": "r²SCAN", "program": "dft", "energy_above_hull_meV_per_atom": 16, "magnetic_order": "none"}, "notes_on_the_results": {"notes": ["The free electrons' plasma energy is 2.77 eV (3.0 across c and 2.2 along c). The plasmon is given for light polarised across c, where the crystal conducts best. That polarisation's ε₁ first rises through zero at 0.51 eV, but with an ε₂ of 27 that is too damped to count as a plasmon. The lowest zero that is sharp, or has little loss, is the plasmon at 14.86 eV.", "For light polarised across c, the ε₂ of the transitions between bands is already over 1 at 0.3 eV, the lowest energy that is looked at, so no onset is given. A clear window, in which it stays under 1 just above the plasmon, is looked for only where the plasmon lies under 5 eV.", "The absorption of a small sphere of it in water has no strong, clear peak between 0.5 and 5 eV, but rises to 67 μm² per μm³ by 5 eV. The sphere's plasmon needs ε₁ near −3.5 and a small ε₂.", "From 7.16 eV to 7.39 eV, ε₁ is negative for one polarisation and positive for another, and that is the widest of several such stretches. But to count as hyperbolic it has to be larger in size than ε₂ in both, and no such range is 0.05 eV wide. Within that stretch it comes nearest at 7.21 eV, where ε is 0.45 + 7.2i across c and −0.57 + 7.5i along c."]}, "run_times": {"this_property": ["r²SCAN single point with independent-particle optics (10 atoms, 507 k-points, 167 bands, k·p interpolation between the k-points): 2.0 min on 4 vCPUs (AMD EPYC)."]}}